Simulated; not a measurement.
{"material": "LuPdGe", "space_group": "Imm2 (44)", "method": "Plane-wave PAW DFT in our DFT code, on a perfect, fully ordered crystal, which may really be disordered, or stable only at another pressure or temperature. The main method, r²SCAN, relaxed it at 0 K within its space group, and searched its primitive cell for a lower electronic or magnetic state. Its Fermi surface is in r²SCAN, PBEsol, LAK (the meta-GGA of Lebeda, Aschebrock and Kümmel), HSE06 and r²SCAN with spin–orbit coupling, all from that structure and any moments, with no further search. Spin–orbit coupling is left out unless it's named. The interpolated bands were cut into sheets at a row of energies, for a thermal mean at 295 K, and Chambers's formula was summed over the electrons' semiclassical orbits on them, without magnetic breakdown. Except in any section on phonons, the scattering isn't calculated. Every state is assumed to have either the same mean free path λ or the same relaxation time, whose size then cancels from the weak-field Hall coefficient. In r²SCAN, PBEsol, LAK, HSE06 and r²SCAN with spin–orbit coupling the sheets are the program's coarser ones, since the run with the usual ones failed. The Hall tensors for assumed scattering in r²SCAN, PBEsol, LAK, HSE06 and r²SCAN with spin–orbit coupling, at 295 K, and any bands' parts of them, come instead from further runs, in which our own code summed the weak-field limit of Chambers's formula over the sheets' triangles, with no orbits. Those sheets were cut at the usual accuracy, though in PBEsol, LAK, HSE06 and r²SCAN with spin–orbit coupling without the program's optional refinement.", "definitions": "The Hall tensor R is that of E = (R B) × J, and is negative for electrons. Its mean is a third of its trace. The Hall density is 1/|eR|, from that mean, and counts the carriers only for a single round pocket. ρλ is the resistivity times an equal path, and its mean is that of the mean conductivity. The Hall mobility is the size of the mean R over the mean resistivity, so in an anisotropic metal it mixes directions. It's left out where the anisotropy is extreme, or puts it above the mobility for every choice of axes. The ballistic conductance is per area of the named plane. x lies along a, y in the plane of a and b, and z at right angles to both.", "tests": "Our tests, as shares of a Hall tensor's largest component (or of 0.5e-10 m³/C, if that is more), for assumed scattering: in the main method, finer meshes and sheets moved about 4,000 metals' tensors at 0 K by a median 0.3%, about one in 100 by over 10%, and the worst by 56%. Our own sum over the triangles stands in for the orbits where the usual sheets failed, where ρλ differs over tenfold between directions, or where the tensors at 0 and 295 K lie very far apart. In PBEsol, VASP with BoltzTraP2 repeated 131 cells of up to 8 atoms within a median 2.5% for equal paths and 5% for equal times, though a tenth were over about 20% off, and the worst 73%. The finer settings moved the mean transverse magnetoresistance at 100 T nm by a median 0.3% of itself and up to 20%, where it's over 0.001%. HSE06's k-mesh is twice as coarse as the others', and neither it nor the phonons' meshes were tested.", "lab_check": "Our Hall coefficients missed their lab check, which was fixed beforehand for equal paths. In 15 nonmagnetic compounds at room temperature, two of them silicides and none an aluminide, the main method's differed from the measured ones by a median 59%, with one sign wrong, and 5 of 14 elements' signs were wrong too. For equal times the compounds' differed by 57%, with no sign wrong. With the phonons' own scattering they differed by 39%, with no sign wrong, in the 14 that gave a value. Most of the measurements are of films or were read off figures, and three doubtful ones were left out. Other studies of three of our worst misses, which we looked for only afterwards, differ from those used by up to tenfold and lie nearer to ours, so these figures may overstate our errors up to twofold.", "doubts": ["Some of these results are doubtful; see the notes after them."], "with_the_phonons'_scattering": "Its phonons weren't calculated, so its stability is unchecked too.", "Hall_coefficient_at_295_K_for_assumed_scattering_1e-10_m3_C": {"r²SCAN": {"equal_mean_free_paths": {"field along a": 2.02, "field along b": 6.2, "field along c": 4.88, "mean": 4.37}, "equal_relaxation_times": {"field along a": 4.82, "field along b": 13.7, "field along c": 8.04, "mean": 8.86}}, "PBEsol": {"equal_mean_free_paths": {"field along a": 1.69, "field along b": 6.1, "field along c": 4.13, "mean": 3.97}, "equal_relaxation_times": {"field along a": 2.47, "field along b": 13.4, "field along c": 7.72, "mean": 7.87}}, "LAK": {"equal_mean_free_paths": {"field along a": 1.97, "field along b": 6.08, "field along c": 5.0, "mean": 4.35}, "equal_relaxation_times": {"field along a": 6.09, "field along b": 13.6, "field along c": 8.31, "mean": 9.32}}, "HSE06": {"equal_mean_free_paths": {"field along a": 0.529, "field along b": 6.75, "field along c": 3.34, "mean": 3.54}, "equal_relaxation_times": {"field along a": 6.04, "field along b": 14.4, "field along c": 8.69, "mean": 9.7}}, "r²SCAN with spin–orbit coupling": {"equal_mean_free_paths": {"field along a": 2.28, "field along b": 6.3, "field along c": 4.72, "mean": 4.43}, "equal_relaxation_times": {"field along a": 4.67, "field along b": 13.6, "field along c": 8.09, "mean": 8.8}}}, "its_mean_for_equal_paths": {"sign": "All 5 methods with a value have it positive, though they share that assumption.", "range_across_methods_1e-10_m3_C": 0.89, "as_percent_of_their_mean_size": 22.0}, "from_that_mean": {"r²SCAN": {"sign": "as of holes", "Hall_density_1e22_per_cm3": 1.43, "Hall_density_per_atom": 0.264, "Hall_mobility_for_each_nm_of_path_cm2_V_s": 1.68}, "PBEsol": {"sign": "as of holes", "Hall_density_1e22_per_cm3": 1.57, "Hall_density_per_atom": 0.29, "Hall_mobility_for_each_nm_of_path_cm2_V_s": 1.48}, "LAK": {"sign": "as of holes", "Hall_density_1e22_per_cm3": 1.44, "Hall_density_per_atom": 0.265, "Hall_mobility_for_each_nm_of_path_cm2_V_s": 1.67}, "HSE06": {"sign": "as of holes", "Hall_density_1e22_per_cm3": 1.76, "Hall_density_per_atom": 0.326, "Hall_mobility_for_each_nm_of_path_cm2_V_s": 1.3}, "r²SCAN with spin–orbit coupling": {"sign": "as of holes", "Hall_density_1e22_per_cm3": 1.41, "Hall_density_per_atom": 0.26, "Hall_mobility_for_each_nm_of_path_cm2_V_s": 1.69}}, "by_band_in_r²SCAN_for_equal_paths": {"about": "The bands near the Fermi level, upwards in energy, but for those with next to no part. Two that a screw axis sticks together on a face of the zone count as one.", "bands": [{"percent_of_the_conductivity": 0.5, "part_of_the_mean_Hall_coefficient_1e-10_m3_C": 0.591}, {"percent_of_the_conductivity": 2.1, "part_of_the_mean_Hall_coefficient_1e-10_m3_C": 1.48}, {"percent_of_the_conductivity": 16.3, "part_of_the_mean_Hall_coefficient_1e-10_m3_C": 3.06}, {"percent_of_the_conductivity": 23.4, "part_of_the_mean_Hall_coefficient_1e-10_m3_C": 0.937}, {"percent_of_the_conductivity": 21.8, "part_of_the_mean_Hall_coefficient_1e-10_m3_C": 0.267}, {"percent_of_the_conductivity": 19.8, "part_of_the_mean_Hall_coefficient_1e-10_m3_C": -0.829}, {"percent_of_the_conductivity": 16.0, "part_of_the_mean_Hall_coefficient_1e-10_m3_C": -1.12}]}, "magnetoresistance": {"about": "The rise of the resistivity in a field, in % and to no finer than 0.001, for equal paths. It depends only on the field times the path. A mean is over fields and currents along x, y and z. These values have no lab check.", "transverse_mean": {"r²SCAN": {"100 T nm": 3.8, "1000 T nm": 100.0}, "PBEsol": {"100 T nm": 3.8, "1000 T nm": 100.0}, "LAK": {"100 T nm": 3.9, "1000 T nm": 100.0}, "HSE06": {"100 T nm": 3.7, "1000 T nm": 100.0}, "r²SCAN with spin–orbit coupling": {"100 T nm": 3.7, "1000 T nm": 99.0}}, "longitudinal_mean": {"r²SCAN": {"100 T nm": 1.5, "1000 T nm": 23.0}, "PBEsol": {"100 T nm": 1.5, "1000 T nm": 25.0}, "LAK": {"100 T nm": 1.4, "1000 T nm": 23.0}, "HSE06": {"100 T nm": 1.4, "1000 T nm": 24.0}, "r²SCAN with spin–orbit coupling": {"100 T nm": 1.4, "1000 T nm": 24.0}}, "in_r²SCAN_at_100_T_nm": {"field along x": {"current along x": 0.24, "current along y": 4.6, "current along z": 2.6}, "field along y": {"current along x": 0.5, "current along y": 2.2, "current along z": 3.6}, "field along z": {"current along x": 0.81, "current along y": 11.0, "current along z": 1.9}}}, "Fermi_surface": {"r²SCAN": {"rho_lambda_1e-16_ohm_m2": {"along a": 14.7, "along b": 46.0, "along c": 39.3, "mean": 26.1}, "mean_speed_1e5_m_s": 5.18, "ballistic_conductance_1e15_S_m2": {"(001)": 0.218, "(100)": 0.413, "(010)": 0.208, "(110)": 0.408, "(101)": 0.376, "(011)": 0.218, "(111)": 0.371}}, "PBEsol": {"rho_lambda_1e-16_ohm_m2": {"along a": 15.0, "along b": 46.9, "along c": 41.5, "mean": 26.8}, "mean_speed_1e5_m_s": 4.67, "ballistic_conductance_1e15_S_m2": {"(001)": 0.209, "(100)": 0.404, "(010)": 0.204, "(110)": 0.399, "(101)": 0.368, "(011)": 0.209, "(111)": 0.363}}, "LAK": {"rho_lambda_1e-16_ohm_m2": {"along a": 14.9, "along b": 45.5, "along c": 38.9, "mean": 26.1}, "mean_speed_1e5_m_s": 5.25, "ballistic_conductance_1e15_S_m2": {"(001)": 0.22, "(100)": 0.411, "(010)": 0.209, "(110)": 0.406, "(101)": 0.374, "(011)": 0.22, "(111)": 0.369}}, "HSE06": {"rho_lambda_1e-16_ohm_m2": {"along a": 16.0, "along b": 47.9, "along c": 37.9, "mean": 27.3}, "mean_speed_1e5_m_s": 6.07, "ballistic_conductance_1e15_S_m2": {"(001)": 0.22, "(100)": 0.387, "(010)": 0.198, "(110)": 0.381, "(101)": 0.353, "(011)": 0.219, "(111)": 0.348}}, "r²SCAN with spin–orbit coupling": {"rho_lambda_1e-16_ohm_m2": {"along a": 14.8, "along b": 46.7, "along c": 39.6, "mean": 26.2}, "mean_speed_1e5_m_s": 5.14, "ballistic_conductance_1e15_S_m2": {"(001)": 0.217, "(100)": 0.412, "(010)": 0.206, "(110)": 0.407, "(101)": 0.375, "(011)": 0.216, "(111)": 0.37}}}, "at_0_K": {"Hall_coefficient_1e-10_m3_C": {"r²SCAN": {"equal_mean_free_paths": {"field along a": 3.1, "field along b": 5.72, "field along c": 4.91, "mean": 4.58}, "equal_relaxation_times": {"field along a": 4.78, "field along b": 13.7, "field along c": 7.95, "mean": 8.8}}}, "largest_change_of_a_component_with_finer_meshes_and_sheets_in_r²SCAN": {"equal_mean_free_paths": {"1e-10_m3_C": 0.021, "percent_of_the_largest_component": 0.4}, "equal_relaxation_times": {"1e-10_m3_C": 0.031, "percent_of_the_largest_component": 0.2}}}, "copper_calculated_likewise": {"Hall_coefficient_at_295_K_1e-10_m3_C": {"with_the_phonons'_scattering": {"r²SCAN": -0.399, "PBEsol": -0.389, "RPBE": -0.477}, "equal_mean_free_paths": {"r²SCAN": -0.357, "PBEsol": -0.358, "LAK": -0.35, "HSE06": -0.375}, "equal_relaxation_times": {"r²SCAN": -0.452, "PBEsol": -0.453, "LAK": -0.444, "HSE06": -0.472}}, "transverse_magnetoresistance_at_100_T_nm_percent": {"r²SCAN": 0.027, "PBEsol": 0.027, "LAK": 0.027, "HSE06": 0.028}}, "structure_in_r²SCAN": {"conventional_cell": {"lengths_A": [4.3205, 20.4445, 7.5338], "angles_deg": [90.0, 90.0, 90.0]}, "primitive_vectors_A": [[-2.1602, 10.2223, 3.7669], [2.1602, -10.2223, 3.7669], [2.1602, 10.2223, -3.7669]], "fractional_sites": [["Lu", 0.0003, 0.0003, 0.0], ["Lu", 0.5829, 0.0829, 0.5], ["Lu", 0.2417, 0.0753, 0.1663], ["Lu", 0.909, 0.0753, 0.8337], ["Lu", 0.3307, 0.9981, 0.3326], ["Lu", 0.6656, 0.9981, 0.6674], ["Pd", 0.8124, 0.707, 0.1053], ["Pd", 0.6017, 0.707, 0.8947], ["Pd", 0.6327, 0.3642, 0.2685], ["Pd", 0.0957, 0.3642, 0.7315], ["Pd", 0.1395, 0.7118, 0.4276], ["Pd", 0.2842, 0.7118, 0.5724], ["Ge", 0.4478, 0.3823, 0.0656], ["Ge", 0.3167, 0.3823, 0.9344], ["Ge", 0.9304, 0.6926, 0.2378], ["Ge", 0.4548, 0.6926, 0.7622], ["Ge", 0.7875, 0.3796, 0.4079], ["Ge", 0.9717, 0.3796, 0.5921]]}, "notes_on_the_results": {"doubts": ["In HSE06 the program warned of a possible lower state, with a gap or unpaired spins, though true metals can get that warning too. None was searched for.", "In r²SCAN its ρλ differs 3.1-fold between directions, so a polycrystal's Hall coefficient can lie far from this mean."]}, "run_times": ["relaxation of the crystal in our DFT code, with no result as it ran out of memory: 2 s on 32 vCPUs (AMD EPYC).", "relaxation of the crystal in our DFT code, with no result as it ran out of memory: 426 s on one H100.", "relaxation of the crystal in our DFT code, with no result as it ran out of memory: 144 s on 60 vCPUs (Intel Xeon).", "r²SCAN relaxation of the crystal, with a search for lower electronic states, in our DFT code (18 atoms): 1,689 s on 32 vCPUs (Intel Xeon).", "r²SCAN Fermi sheets at 295 K, with their orbits in a magnetic field, in our DFT code, in which at least one calculation stopped for want of memory: 419 s on 16 vCPUs (AMD EPYC).", "r²SCAN Fermi sheets at 295 K, with their orbits in a magnetic field, in our DFT code (18 atoms): 408 s on 16 vCPUs (Intel Xeon).", "r²SCAN Fermi sheets at 0 K, with their orbits in a magnetic field, in our DFT code (18 atoms): 537 s on 16 vCPUs (Intel Xeon).", "PBEsol Fermi sheets at 295 K, with their orbits in a magnetic field, in our DFT code, in which at least one calculation stopped for want of memory: 590 s on 16 vCPUs (Intel Xeon).", "PBEsol Fermi sheets at 295 K, with their orbits in a magnetic field, in our DFT code (18 atoms): 388 s on 16 vCPUs (Intel Xeon).", "LAK Fermi sheets at 295 K, with their orbits in a magnetic field, in our DFT code, in which at least one calculation stopped for want of memory, 2 runs: 378 to 523 s each on 16 vCPUs (Intel Xeon).", "LAK Fermi sheets at 295 K, with their orbits in a magnetic field, in our DFT code (18 atoms): 172 s on 32 vCPUs (AMD EPYC).", "Fermi sheets and their orbits in our DFT code, with no result as it passed its time limit: 10,804 s on 16 vCPUs (Intel Xeon).", "HSE06 Fermi sheets at 295 K, with their orbits in a magnetic field, in our DFT code (18 atoms): 1,221 s on 16 vCPUs (AMD EPYC).", "r²SCAN with spin–orbit coupling Fermi sheets at 295 K, with their orbits in a magnetic field, in our DFT code, in which at least one calculation stopped for want of memory, 2 runs: 4 to 19 s each on 16 vCPUs (AMD EPYC, Intel Xeon).", "r²SCAN with spin–orbit coupling Fermi sheets at 295 K, with their orbits in a magnetic field, in our DFT code, in which at least one calculation stopped for want of memory: 864 s on 32 vCPUs (Intel Xeon).", "r²SCAN with spin–orbit coupling Fermi sheets at 295 K, with their orbits in a magnetic field, in our DFT code (18 atoms): 903 s on 32 vCPUs (AMD EPYC).", "r²SCAN Fermi sheets at 0 K, with their orbits in a magnetic field, in our DFT code, in which at least one calculation stopped for want of memory: 177 s on 16 vCPUs (Intel Xeon).", "r²SCAN Fermi sheets at 0 K, with their orbits in a magnetic field, in our DFT code, in which at least one calculation stopped for want of memory: 326 s on 32 vCPUs (AMD EPYC).", "r²SCAN Fermi sheets at 0 K, with their orbits in a magnetic field, in our DFT code (18 atoms): 457 s on 32 vCPUs (AMD EPYC).", "r²SCAN Fermi sheets at 295 K, for the sum over their triangles, in our DFT code, in which at least one calculation stopped for want of memory: 148 s on 16 vCPUs (AMD EPYC).", "r²SCAN Fermi sheets at 295 K, for the sum over their triangles, in our DFT code (18 atoms): 1,955 s on 32 vCPUs (Intel Xeon).", "PBEsol Fermi sheets at 295 K, for the sum over their triangles, in our DFT code (18 atoms): 448 s on 16 vCPUs (Intel Xeon).", "LAK Fermi sheets at 295 K, for the sum over their triangles, in our DFT code, in which at least one calculation stopped for want of memory: 276 s on 16 vCPUs (AMD EPYC).", "LAK Fermi sheets at 295 K, for the sum over their triangles, in our DFT code (18 atoms): 407 s on 32 vCPUs (Intel Xeon).", "HSE06 Fermi sheets at 295 K, for the sum over their triangles, in our DFT code (18 atoms): 6,011 s on 16 vCPUs (AMD EPYC).", "r²SCAN with spin–orbit coupling Fermi sheets at 295 K, for the sum over their triangles, in our DFT code, in which at least one calculation stopped for want of memory: 5 s on 16 vCPUs (Intel Xeon).", "r²SCAN with spin–orbit coupling Fermi sheets at 295 K, for the sum over their triangles, in our DFT code, in which at least one calculation stopped for want of memory: 717 s on 32 vCPUs (Intel Xeon).", "r²SCAN with spin–orbit coupling Fermi sheets at 295 K, for the sum over their triangles, in our DFT code (18 atoms): 1,042 s on 32 vCPUs (AMD EPYC)."]}